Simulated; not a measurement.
{"formula": "ZnC2S2O6F6", "space_group": "R-3", "property": "relaxed structure and formation energy", "method": {"name": "r²SCAN+rVV10", "program": "dft", "known_error": "On layered crystals in our tests, it missed measured formation enthalpies by 0.08 eV per atom and volumes by 1.9% on average; but in 131 F-rich crystals, r²SCAN+rVV10, mostly without a U, made every volume smaller than the measured one, by 6% on average. Its competing phases and elements may have used one too. Put on one zero, their energies agreed within 0.13 meV per atom in nine of ten, but about one magnetic run in fifty ended in another state."}, "notes": ["The hull is built from a list of measured and predicted phases of these elements, in the same method. Most of those were relaxed by a learned potential and then loosely by DFT, which in a few left the potential's cell as it was.", "Our list of phases has no other structure of this formula, so none was compared.", "The gap in r²SCAN+rVV10 is typically 20 to 30% too narrow, by our tests."], "values": {"formation_energy_eV_per_atom": -1.601, "energy_above_hull_meV_per_atom": 127, "cohesive_energy_eV_per_atom": 4.29, "band_gap_eV": 6.69, "gap_is_direct": false, "least_direct_gap_eV": 6.91, "density_g_per_cm3": 2.88, "volume_Å3_per_atom": 12.34, "magnetic_order": "none", "dimensions_of_bonding": 2, "is_polar": false, "nearest_neighbours_Å": {"C–F": 1.33, "S–O": 1.46, "Zn–O": 2.07}, "neighbours": {"Zn": "6 O at 2.07 Å [ZnO₆ octahedron]", "C": "3 F at 1.33 Å and 1 S at 1.84 Å", "S": "3 O at 1.46 Å and 1 C at 1.84 Å", "O": "1 S at 1.46 Å and 1 Zn at 2.07 Å (S–O–Zn 132°)", "F": "1 C at 1.33 Å"}, "lowest_mixture_of_other_formulas": [{"formula": "SOF2", "space_group": "P2_1/c", "share_of_atoms": 0.471, "formation_energy_eV_per_atom": -1.651, "structure_is_from": "the Materials Project"}, {"formula": "CO2", "space_group": "Pa-3", "share_of_atoms": 0.353, "formation_energy_eV_per_atom": -1.384, "structure_is_from": "the Materials Project"}, {"formula": "ZnF2", "space_group": "P4_2/mnm", "share_of_atoms": 0.176, "formation_energy_eV_per_atom": -2.619, "structure_is_from": "the Materials Project"}], "energy_above_that_mixture_meV_per_atom": 127}, "structure": {"cell": {"a": 4.868, "c": 30.664}, "sites": [["Zn", "3a", 0, 0, 0], ["C", "6c", 0, 0, 0.2212], ["S", "6c", 0, 0, 0.2814], ["O", "18f", 0.0311, 0.39, 0.3738], ["F", "18f", 0.0212, 0.2675, 0.2068]], "relaxed_in": "r²SCAN+rVV10", "before_relaxation": {"source": "a calculated one from the Materials Cloud three-dimensional crystals database, as copied in the data set Massive Atomic Diversity", "space_group": "R-3", "cell": {"a": 5.019, "c": 32.081}, "sites": [["Zn", "3a", 0, 0, 0], ["C", "6c", 0, 0, 0.2263], ["S", "6c", 0, 0, 0.2842], ["O", "18f", 0.0309, 0.407, 0.3715], ["F", "18f", 0.0258, 0.2633, 0.2123]]}}, "notes_on_the_results": {"notes": ["DFT reaches this structure both by itself and after a learned potential has taken the relaxation's first steps. No distortion of lower symmetry was looked for, except any that an order of spins or orbitals brings, so the crystal may be unstable against one.", "Through its 6 O, Zn shares corners with 6 S. Through its 3 F, C shares no corner. Through its 3 O, S shares corners with 3 Zn.", "The strongest bonds, judged by their lengths, form layers, and the shortest contact between those is F–F at 2.93 Å.", "The formation energy is relative to hcp Zn, graphite, orthorhombic S₈, O₂ molecules and F₂ molecules.", "No moments survive from a start with parallel spins.", "The band gap is indirect, from the zone-boundary point k = (0, 0.5, 1) to Γ. The least direct gap lies at the zone-boundary point k = (0, 0.5, 1). Here k is in the reciprocal axes of the conventional cell."]}, "run_times": {"relaxation_and_ground_state": ["r²SCAN+rVV10 single point, 2 runs (17 atoms, 49 k-points, spin-polarised): 7 to 9 s each on 4 vCPUs (AMD EPYC).", "r²SCAN+rVV10 relaxation, 3 runs (17 atoms): from 6 s (242 k-points, 2 steps) to 10 s (32 k-points, 9 steps) on 16 vCPUs (AMD EPYC), summing to 24 s.", "r²SCAN+rVV10 single point with band energies (17 atoms, 49 k-points, bands at 69 k-points): 6 s on 16 vCPUs (AMD EPYC).", "r²SCAN+rVV10 single point with band energies (17 atoms, 49 k-points, bands at 10 k-points): 7 s on 4 vCPUs (AMD EPYC).", "Together these used 9.5 vCPU-minutes."]}}